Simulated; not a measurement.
{"formula": "PtCu2", "space_group": "C2/m", "property": "Bader charges", "method": {"name": "r²SCAN, with Bader's analysis of the density", "program": "our DFT code", "known_error": "In our tests on over 100 crystals, our DFT code's and VASP's mean charges of an element differed by 0.01 e in the median, and by about 0.3 e at most, in perchlorates, where our DFT code's match a calculation with all the electrons."}, "notes": ["Sites are numbered by element in the order of the structure's list, and are given only where an element's atoms differ by 0.05 e or more.", "A Bader charge is not an oxidation state: in a salt it's usually smaller, and in an alloy it also counts how the atoms share the space.", "Our own script averages the atoms' charges, and gives any maximum of the density on a bond between two like atoms of a non-metal or metalloid to those atoms.", "Electrons between the atoms, as in an electride, count as an atom's unless the density has a maximum there.", "The values leave out spin–orbit coupling."], "values": {"mean_charges_e": {"Pt": -0.56, "Cu": 0.28}, "charges_of_unlike_sites_e": {"Cu1": 0.33, "Cu2": 0.24, "Cu3": 0.28}, "mean_basin_volumes_Å3": {"Pt": 17.4, "Cu": 10.6}}, "structure": {"cell": {"a": 8.114, "b": 3.79, "c": 5.219, "beta": 105.91}, "sites": [["Pt", "4i", 0.3389, 0, 0.1777], ["Cu", "2a", 0, 0, 0], ["Cu", "2c", 0, 0, 0.5], ["Cu", "4i", 0.331, 0, 0.6648]], "relaxed_in": "r²SCAN", "starting_structure": "a calculated one from the Alexandria database"}, "ground_state": {"method": "r²SCAN", "program": "our DFT code", "energy_above_hull_meV_per_atom": 17, "magnetic_order": "none"}, "notes_on_the_results": {"notes": ["The remaining notes are on the crystal's structure and ground state.", "Another structure of this formula, one from Alexandria in space group I4_1/amd, lies 8 meV per atom below the crystal."]}, "run_times": {"this_property": ["Our DFT code, r²SCAN single point with Bader charges (6 atoms, 1,296 k-points): 1.7 min on 4 vCPUs (Intel Xeon)."]}}